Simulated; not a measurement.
{"material": "amorphous Nb₀.₇Mg₀.₃O₂.₀₅ on 4H-SiC", "family": "amorphous insulators on GaN and silicon carbide", "design": {"channel": "4H-SiC", "host": "Nb", "guest": "Mg", "share": 0.3, "nitrogen": 0}, "what": "one cell of amorphous Nb₀.₇Mg₀.₃O₂.₀₅", "formula": "Mg10Nb24O70", "method": "Quenched from the melt with the learned potential PET-MAD, which also gave the vibrations, and relaxed with its cell in r²SCAN (our DFT code). The gap with vibrations is from one snapshot, so its difference from the gap at rest is noisy. A gap is at Γ. It passes over one filled level for every 20 anions, and up to as many empty ones that are spread over fewer than ten atoms. The number of empty levels that are passed over is 1 in r²SCAN, 0 in HSE06, and in dielectric-dependent PBE0 0 at rest and 0 in the snapshot. So those four gaps may not all end on the same level. With no empty level passed over in each, and the same filled ones, the gaps would be 3.54, 4.61, 5.51 and 5.28 eV. Our DFT code is version 0.2.0, and VASP is version 6.6.1, in our patched build r10. PET-MAD gives forces in two ways, as the gradient of its energy and by a quicker direct prediction, which needn't agree with it. This cell was quenched with the gradient, and the glasses in the method's own check against measurements with the direct forces. The optical permittivity is from r²SCAN in VASP.", "check_against_measurements": {"summary": "Barriers for holes were compared with 18 photoemission values from three groups, mostly of simple oxides on GaN. A change of insulator within one group's values was 0.63 eV off, against 1.03 eV for predicting no change, but among the metal oxides alone it was hardly better than predicting no change. Barriers for electrons failed the same check (1.6 eV off, no better than no change), and oxynitrides, the interface's own dipole and the other properties are unchecked.", "properties": {"barrier for holes": {"bar": "missed, with an error in a change of 0.63 eV, where 0.5 was allowed and predicting no change gives 1.03", "least_change_taken_as_resolved": "0.65 eV"}}, "failed": {"barrier for electrons": "an error in a change of 1.63 eV, against a bar of 0.50 and 1.60 for predicting no change"}}, "known_limit": "Against 12 measured cases on GaN and SiC, ten of this method's conduction edges were within about 0.8 eV, as often high as low. MgO's was about 3 eV too low, and that of an oxide of Al and Ti 1.5 eV too high. So a change in the barrier for electrons between insulators was no better than predicting none.", "caveats": ["By our own rule, a cell is partly crystallised if its cations' strongest Bragg peak is over half a perfect crystal's. Glassy ones have 0.15 to 0.4 of it, and some lie between.", "The hybrid's gaps of these glasses can miss those of real films by about 2 eV either way. Silica's is 9.9 eV against a measured 8.9 (Afanas'ev and Stesmans, 2000), and MgO's barriers on GaN are 2.3 eV for holes and 0.1 for electrons, against a measured 1.2 and 2.8 (Supardan and colleagues, 2019)."], "quench_ps": 14.1, "partly_crystallised": false, "density_g_cm3": 3.786, "optical_permittivity_zz": 3.784, "gap_ev": {"r2scan": 3.665, "hse06": 4.615, "dielectric_dependent_pbe0": 5.515, "dielectric_dependent_pbe0_with_vibrations": 5.285}, "cations": {"Mg": {"anions_around": 4.8, "median_bond_angstrom": 2.032}, "Nb": {"anions_around": 5.25, "median_bond_angstrom": 1.94}}, "largest_force_left_ev_angstrom": 0.019, "structure_from_learned_potential": {"lattice_angstrom": [[11.676, 0.0, 0.0], [0.0, 11.676, 0.0], [0.0, 0.0, 11.676]], "sites_fractional": [["O", 0.3757, 0.5463, 0.1975], ["Mg", 0.1131, 0.0587, 0.9485], ["Nb", 0.9033, 0.191, 0.8493], ["Nb", 0.3, 0.2566, 0.7815], ["O", 0.5252, 0.8041, 0.7432], ["O", 0.1469, 0.5612, 0.705], ["O", 0.9112, 0.3357, 0.788], ["Nb", 0.5743, 0.1832, 0.4488], ["Mg", 0.3864, 0.1362, 0.2659], ["Nb", 0.7643, 0.5423, 0.7816], ["O", 0.1096, 0.5379, 0.1508], ["O", 0.254, 0.2419, 0.2635], ["Nb", 0.0461, 0.4386, 0.7361], ["Nb", 0.3006, 0.0668, 0.5487], ["O", 0.2692, 0.1613, 0.9065], ["O", 0.9748, 0.9773, 0.0169], ["O", 0.7136, 0.5772, 0.5188], ["O", 0.7359, 0.9254, 0.5518], ["Nb", 0.4875, 0.8623, 0.2033], ["O", 0.3764, 0.1763, 0.6719], ["Nb", 0.2689, 0.9036, 0.7626], ["Mg", 0.0311, 0.0445, 0.4348], ["O", 0.7733, 0.7612, 0.4073], ["O", 0.0811, 0.6256, 0.4855], ["O", 0.8807, 0.4078, 0.1027], ["O", 0.244, 0.2289, 0.5027], ["O", 0.1575, 0.3184, 0.7342], ["O", 0.0241, 0.1013, 0.8088], ["O", 0.6953, 0.088, 0.4], ["Nb", 0.3685, 0.0477, 0.0059], ["O", 0.0506, 0.4178, 0.3504], ["O", 0.6277, 0.902, 0.2678], ["Nb", 0.5789, 0.4995, 0.5364], ["O", 0.9901, 0.2199, 0.9962], ["O", 0.9403, 0.033, 0.5768], ["O", 0.8819, 0.8332, 0.1497], ["O", 0.5458, 0.4537, 0.0729], ["Nb", 0.8592, 0.2426, 0.0943], ["O", 0.08, 0.4676, 0.9071], ["O", 0.7474, 0.5288, 0.9414], ["O", 0.4324, 0.1677, 0.0926], ["O", 0.0004, 0.4057, 0.5806], ["Nb", 0.7822, 0.0848, 0.5984], ["O", 0.7798, 0.1886, 0.9661], ["O", 0.4088, 0.7568, 0.3019], ["O", 0.4925, 0.5462, 0.4081], ["Mg", 0.4913, 0.4966, 0.7821], ["O", 0.8936, 0.126, 0.1957], ["O", 0.391, 0.3752, 0.8255], ["Mg", 0.7141, 0.7482, 0.5748], ["O", 0.3808, 0.9705, 0.8538], ["O", 0.2878, 0.6047, 0.9904], ["Nb", 0.3516, 0.6025, 0.3412], ["O", 0.296, 0.7443, 0.7289], ["O", 0.5586, 0.7732, 0.5103], ["O", 0.479, 0.9315, 0.0559], ["O", 0.2004, 0.0346, 0.6772], ["O", 0.4353, 0.0965, 0.4501], ["O", 0.5178, 0.6113, 0.8996], ["Nb", 0.125, 0.5827, 0.0037], ["O", 0.3694, 0.9185, 0.5998], ["O", 0.1098, 0.8255, 0.6316], ["O", 0.5798, 0.3428, 0.5047], ["O", 0.3763, 0.9666, 0.2554], ["O", 0.7554, 0.7946, 0.9565], ["Nb", 0.7268, 0.4677, 0.0971], ["Nb", 0.4476, 0.5872, 0.0444], ["Nb", 0.9568, 0.9619, 0.1847], ["Nb", 0.0784, 0.5812, 0.3223], ["O", 0.8252, 0.4218, 0.3816], ["O", 0.6242, 0.1365, 0.6007], ["Mg", 0.534, 0.2919, 0.1442], ["Nb", 0.9259, 0.3343, 0.4563], ["O", 0.7004, 0.307, 0.1397], ["Mg", 0.6186, 0.7528, 0.8694], ["O", 0.5206, 0.2361, 0.3013], ["Mg", 0.2389, 0.8739, 0.316], ["O", 0.0944, 0.9341, 0.2497], ["O", 0.234, 0.0115, 0.0656], ["O", 0.2565, 0.4697, 0.3853], ["Mg", 0.0251, 0.9601, 0.7077], ["O", 0.019, 0.7022, 0.9775], ["O", 0.7973, 0.1026, 0.7547], ["Nb", 0.1872, 0.3113, 0.3809], ["O", 0.9208, 0.8679, 0.8088], ["O", 0.201, 0.0011, 0.4421], ["O", 0.7201, 0.686, 0.7399], ["O", 0.6478, 0.4541, 0.714], ["O", 0.8913, 0.9669, 0.3502], ["O", 0.3107, 0.6908, 0.5102], ["Nb", 0.1735, 0.6868, 0.6023], ["O", 0.5079, 0.7165, 0.1057], ["O", 0.477, 0.5815, 0.6379], ["O", 0.9423, 0.636, 0.2951], ["Nb", 0.4482, 0.764, 0.6162], ["Nb", 0.9066, 0.8287, 0.9557], ["Mg", 0.7914, 0.5946, 0.3589], ["O", 0.8289, 0.2306, 0.5324], ["O", 0.1495, 0.9089, 0.8593], ["O", 0.7165, 0.5685, 0.2089], ["O", 0.0371, 0.2158, 0.4006], ["O", 0.9158, 0.5509, 0.7392], ["O", 0.202, 0.6928, 0.3039], ["Nb", 0.7459, 0.913, 0.3861]]}, "structure_after_r2scan": {"lattice_angstrom": [[11.658, 0.089, -0.261], [0.089, 11.271, -0.046], [-0.261, -0.046, 11.999]], "sites_fractional": [["O", 0.3831, 0.535, 0.1944], ["Mg", 0.1099, 0.064, 0.9486], ["Nb", 0.8967, 0.2039, 0.8487], ["Nb", 0.2889, 0.2572, 0.7749], ["O", 0.5291, 0.8074, 0.7457], ["O", 0.1544, 0.5617, 0.6893], ["O", 0.8877, 0.3563, 0.7859], ["Nb", 0.5751, 0.1794, 0.4489], ["Mg", 0.3832, 0.1416, 0.2642], ["Nb", 0.7714, 0.5215, 0.7836], ["O", 0.1062, 0.5279, 0.1512], ["O", 0.2381, 0.23, 0.2695], ["Nb", 0.0436, 0.456, 0.7284], ["Nb", 0.305, 0.0735, 0.5518], ["O", 0.2686, 0.1666, 0.9031], ["O", 0.9781, 0.98, 0.0203], ["O", 0.7188, 0.5624, 0.5239], ["O", 0.7479, 0.916, 0.5507], ["Nb", 0.4918, 0.8638, 0.2065], ["O", 0.3803, 0.1855, 0.6722], ["Nb", 0.2731, 0.9109, 0.7617], ["Mg", 0.032, 0.037, 0.4501], ["O", 0.7781, 0.7503, 0.4134], ["O", 0.0847, 0.6359, 0.4741], ["O", 0.8815, 0.4138, 0.1032], ["O", 0.2402, 0.2387, 0.5082], ["O", 0.1409, 0.3151, 0.7294], ["O", 0.0187, 0.1117, 0.8107], ["O", 0.7036, 0.0811, 0.4062], ["Nb", 0.3668, 0.0555, 0.0071], ["O", 0.04, 0.4174, 0.356], ["O", 0.6357, 0.8958, 0.2731], ["Nb", 0.5785, 0.4993, 0.5442], ["O", 0.9903, 0.2293, 0.9936], ["O", 0.9407, 0.0333, 0.5835], ["O", 0.8889, 0.8276, 0.1439], ["O", 0.5474, 0.4497, 0.0673], ["Nb", 0.865, 0.2434, 0.0917], ["O", 0.0818, 0.4676, 0.8981], ["O", 0.7435, 0.5258, 0.9367], ["O", 0.4231, 0.1802, 0.0976], ["O", 0.9818, 0.419, 0.5791], ["Nb", 0.7821, 0.0825, 0.6018], ["O", 0.7819, 0.1899, 0.9621], ["O", 0.4168, 0.7513, 0.3004], ["O", 0.4874, 0.5402, 0.4154], ["Mg", 0.4887, 0.4933, 0.7831], ["O", 0.9043, 0.1274, 0.1947], ["O", 0.3738, 0.3829, 0.8221], ["Mg", 0.7264, 0.7383, 0.578], ["O", 0.3846, 0.9688, 0.8614], ["O", 0.2814, 0.6038, 0.9951], ["Nb", 0.3542, 0.5967, 0.3306], ["O", 0.3007, 0.7472, 0.7227], ["O", 0.5653, 0.7567, 0.522], ["O", 0.4836, 0.9431, 0.0683], ["O", 0.2062, 0.0505, 0.6795], ["O", 0.4301, 0.1041, 0.4482], ["O", 0.5105, 0.6119, 0.9025], ["Nb", 0.1215, 0.5753, 0.0077], ["O", 0.3773, 0.9273, 0.6064], ["O", 0.1115, 0.8364, 0.6269], ["O", 0.5752, 0.3377, 0.5101], ["O", 0.3794, 0.967, 0.2607], ["O", 0.7549, 0.8003, 0.9531], ["Nb", 0.7247, 0.4708, 0.0919], ["Nb", 0.4429, 0.5854, 0.04], ["Nb", 0.966, 0.9572, 0.1856], ["Nb", 0.0776, 0.5798, 0.3157], ["O", 0.8154, 0.4107, 0.3701], ["O", 0.619, 0.1185, 0.5951], ["Mg", 0.5399, 0.292, 0.1496], ["Nb", 0.9168, 0.3313, 0.4584], ["O", 0.7054, 0.3039, 0.1337], ["Mg", 0.6238, 0.743, 0.8654], ["O", 0.5282, 0.2303, 0.3004], ["Mg", 0.2489, 0.8705, 0.3238], ["O", 0.1077, 0.925, 0.242], ["O", 0.2358, 0.0133, 0.0617], ["O", 0.2501, 0.4673, 0.3749], ["Mg", 0.0249, 0.9617, 0.7169], ["O", 0.021, 0.7017, 0.979], ["O", 0.7948, 0.1078, 0.7543], ["Nb", 0.1778, 0.3088, 0.382], ["O", 0.9207, 0.8704, 0.8122], ["O", 0.2026, 0.9985, 0.4486], ["O", 0.7193, 0.6694, 0.7405], ["O", 0.643, 0.4438, 0.7158], ["O", 0.9055, 0.9567, 0.3493], ["O", 0.3106, 0.7079, 0.5044], ["Nb", 0.1782, 0.6955, 0.5911], ["O", 0.4992, 0.7176, 0.1062], ["O", 0.4718, 0.5782, 0.6417], ["O", 0.938, 0.634, 0.2911], ["Nb", 0.4531, 0.7636, 0.6198], ["Nb", 0.9063, 0.8322, 0.9551], ["Mg", 0.789, 0.5864, 0.3538], ["O", 0.8186, 0.2344, 0.5381], ["O", 0.1519, 0.9165, 0.8501], ["O", 0.7131, 0.5746, 0.2015], ["O", 0.0288, 0.2104, 0.4115], ["O", 0.9218, 0.5712, 0.7459], ["O", 0.2057, 0.6902, 0.2981], ["Nb", 0.7587, 0.9089, 0.3882]]}, "run_times": ["r²SCAN and HSE06 on the channel's crystal in our DFT code (8 atoms): 8 s on 16 vCPUs (Intel Xeon).", "melt and quench of the insulator on the channel with PET-MAD, 10 runs (275 atoms): 616 to 1,737 s each on 16 vCPUs (AMD EPYC, Intel Xeon).", "r²SCAN relaxation of the stack in our DFT code, 10 runs (371 atoms): 213 to 599 s each on 16 vCPUs (AMD EPYC, Intel Xeon).", "melt, quench and vibrations of the glass with PET-MAD, on its energy's gradient, 6 runs (104 atoms): 3,598 to 3,818 s each on 4 vCPUs (AMD EPYC).", "r²SCAN relaxation of the glass in our DFT code, 6 runs (104 atoms): 143 to 731 s each on 16 vCPUs (AMD EPYC, Intel Xeon).", "levels of the glass in our DFT code, once with HSE06 and twice with dielectric-dependent PBE0, 6 runs (104 atoms): 203 to 387 s each on 16 vCPUs (AMD EPYC, Intel Xeon)."]}